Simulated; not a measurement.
{"formula": "Li4PtHfO6", "space_group": "C2", "property": "orbital make-up of the electronic states", "method": {"name": "r²SCAN, with Löwdin's projections of the states", "program": "our DFT code", "known_error": "In our tests on 61 crystals, our DFT code and VASP agreed within 0.05 eV on a centre and 1 point on a share nine times in ten, but another choice of orbitals often changes a share by 10 to 60% of itself, and typically moves a centre by 0.1 eV, or by 0.3 for an early metal's d and 0.7 for a metal's p."}, "notes": ["Our DFT code projects the states on free atoms' orbitals, made orthogonal by Löwdin's method, and our own script averages over energy, so counts and shares are approximate.", "A shell's centre is the mean energy of the middle 80% of its filled states, over all its element's atoms, and its marks are the means around their 10% and 90% points. Its count includes its share of the bonds, so a formally empty shell has one too.", "What a shell has below the lowest energy that is counted, as in the 2s bands of N, O and F, is left out, so its count can be short.", "Energies are from the valence-band top, and states are counted down to −12 eV. A shell may have gaps between its marks, so its centre is a mean and needn't be a level. Weight in a distant band can pull a mark far out, and the centre too.", "The shares of the highest filled and the lowest empty state are means over any states that are degenerate with them. Those within 0.3 eV can differ, since a flatter band nearby can outweigh that state.", "The rest of the states lies in shells that aren't named, such as most elements' outer s, or in no orbital, as between the atoms. Most metals' empty p shells aren't projected on, so their neighbours' counts and shares take in part of that weight.", "These states are calculated without spin–orbit coupling, which would split Hf 5d and Pt 5d.", "The remaining notes are on the crystal's structure and ground state.", "In our tests on compounds of Rh, Ir, Pd, Pt or Au with oxygen or a halogen, the gap in r²SCAN was typically 30 to 50% narrower than HSE06's, which may itself be too wide."], "structure": {"cell": {"a": 5.175, "b": 9.014, "c": 5.188, "beta": 108.6}, "sites": [["Li", "2a", 0, 0, 0], ["Li", "2a", 0, 0.3141, 0], ["Li", "2a", 0, 0.6883, 0], ["Li", "2b", 0, 0.1642, 0.5], ["Pt", "2b", 0, 0.8313, 0.5], ["Hf", "2b", 0, 0.4989, 0.5], ["O", "4c", 0.2332, 0.6678, 0.7407], ["O", "4c", 0.2473, 0.8358, 0.2624], ["O", "4c", 0.2414, 0.9902, 0.7367]], "relaxed_in": "r²SCAN", "starting_structure": "a calculated one from the Open Quantum Materials Database"}, "values": {"filled_shells": {"Pt 5d": {"electrons_per_atom": 7.7, "centre_eV": -3.68, "lower_mark_eV": -5.8, "upper_mark_eV": -0.3}, "Hf 5d": {"electrons_per_atom": 1.8, "centre_eV": -4.03, "lower_mark_eV": -5.8, "upper_mark_eV": -2.0}, "O 2p": {"electrons_per_atom": 5.1, "centre_eV": -2.95, "lower_mark_eV": -5.5, "upper_mark_eV": -0.9}}, "shares_within_0.3_eV_of_the_valence_band_top_percent": {"O 2p": 59, "Pt 5d": 38, "Hf 5d": 1, "the rest": 3}, "shares_within_0.3_eV_of_the_conduction_band_bottom_percent": {"Pt 5d": 46, "O 2p": 41, "Hf 5d": 3, "the rest": 10}, "shares_of_the_highest_filled_state_percent": {"O 2p": 61, "Pt 5d": 36, "Hf 5d": 1, "the rest": 2}, "shares_of_the_lowest_empty_state_percent": {"Pt 5d": 47, "O 2p": 39, "Hf 5d": 3, "the rest": 12}}, "ground_state": {"method": "r²SCAN", "program": "our DFT code", "energy_above_hull_meV_per_atom": 21, "magnetic_order": "none"}, "run_times": {"this_property": ["Our DFT code, r²SCAN single point with density of states (12 atoms, 180 k-points, 1,859-point k-mesh for the density of states): 31 s on 16 vCPUs (Intel Xeon)."]}}